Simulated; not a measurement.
{"formula": "La2MgCu2", "space_group": "P4/mbm", "property": "orbital make-up of the electronic states", "method": {"name": "r²SCAN, with Löwdin's projections of the states", "program": "our DFT code", "known_error": "In our tests on 61 crystals, our DFT code and VASP agreed within 0.05 eV on a centre and 1 point on a share nine times in ten, but another choice of orbitals often changes a share by 10 to 60% of itself, and typically moves a centre by 0.1 eV, or by 0.3 for an early metal's d and 0.7 for a metal's p."}, "notes": ["Our DFT code projects the states on free atoms' orbitals, made orthogonal by Löwdin's method, and our own script averages over energy, so counts and shares are approximate.", "A shell's centre is the mean energy of the middle 80% of its filled states, over all its element's atoms, and its marks are the means around their 10% and 90% points. Its count includes its share of the bonds, so a formally empty shell has one too.", "Energies are from the Fermi level, and states are counted down to −12 eV, or −17 for La 5d. A shell may have gaps between its marks, so its centre is a mean and needn't be a level. Weight in a distant band can pull a mark far out, and the centre too.", "Densities of states are of both spins, and are converged to about 5%, except beside narrow peaks and in dips. Those at the Fermi level are averaged over about 0.1 eV, so beside a steep edge they take in its tail.", "The rest of the states lies in shells that aren't named, such as most elements' outer s, or in no orbital, as between the atoms. Most metals' empty p shells aren't projected on, so their neighbours' counts and shares take in part of that weight.", "The d shell of La is wide enough to take in part of the neighbours' states, so its weight in the filled states and at the Fermi level can be too high.", "The f shell of La is empty in the free atom, so its count is mixed in from other states, and its weight in the filled states and at the Fermi level depends much on the projection."], "values": {"filled_shells": {"La 5d": {"electrons_per_atom": 2.6, "centre_eV": -1.77, "lower_mark_eV": -3.9, "upper_mark_eV": -0.2}, "La 4f": {"electrons_per_atom": 0.2, "centre_eV": -1.43, "lower_mark_eV": -3.5, "upper_mark_eV": -0.1}, "Cu 3d": {"electrons_per_atom": 9.7, "centre_eV": -3.3, "lower_mark_eV": -3.7, "upper_mark_eV": -2.9}}, "states_at_the_fermi_level_per_eV_per_atom": 0.92, "mean_states_per_eV_per_atom_in_ranges_from_the_fermi_level": {"−1.5 to 0 eV": 0.55, "−0.3 to 0 eV": 0.76, "0 to 0.3 eV": 0.84, "0 to 1.5 eV": 0.81}, "shares_at_the_fermi_level_percent": {"La 5d": 63, "La 4f": 7, "Cu 3d": 3, "the rest": 28}, "states_at_the_fermi_level_per_eV_per_atom_of_its_element": {"La 5d": 1.44, "La 4f": 0.15, "Cu 3d": 0.068}}, "structure": {"cell": {"a": 7.986, "c": 3.869}, "sites": [["La", "4g", 0.1726, 0.6726, 0], ["Mg", "2b", 0, 0, 0.5], ["Cu", "4h", 0.3817, 0.8817, 0.5]], "relaxed_in": "r²SCAN", "starting_structure": "a measured one from the Crystallography Open Database"}, "ground_state": {"method": "r²SCAN", "program": "our DFT code", "energy_above_hull_meV_per_atom": 0, "magnetic_order": "none"}, "notes_on_the_results": {"notes": ["Within 1.5 eV of the Fermi level the density of states, per eV and atom and averaged over about 0.1 eV, is highest (1.26) at +0.70 eV. It stays above half of that from −0.28 to +1.08 eV. Within 1.5 eV of the Fermi level it is lowest (0.15) at −1.40 eV."]}, "run_times": {"this_property": ["Our DFT code, r²SCAN single point with density of states (10 atoms, 225 k-points, 1,377-point k-mesh for the density of states): 12 s on 16 vCPUs (AMD EPYC)."]}}